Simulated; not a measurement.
{"material": "amorphous SiO₂/largely crystalline HfO₂ with an oxide layer of 75% Sc and 25% Ag", "family": "dipole layers between amorphous silica and largely crystalline hafnia", "design": {"dopant": "Sc", "codopant": "Ag", "share": 25}, "added_cations_1e14_per_cm2": {"Ag": 1.81, "Sc": 5.44}, "method": "Learned potentials made this structure. NEP89 quenched the two films, and PET-MAD relaxed them, and then, with every mass set to 25 u, melted the middle of the stack at 5000 K, held it at 3200 K for 4.5 ps, cooled it to 1400 K in 9 ps and then to 100 K, and relaxed it. r²SCAN at 500 eV (PAW, Γ point, dipole correction) then relaxed it for up to 12 steps, towards 0.12 eV/Å. Atoms tagged 0 stayed where the potentials put them, and those tagged 2 moved as one body. The undoped stacks' and crystalline oxides' values were calculated beforehand in the DFT code, with the same PAW files. A threshold shift is the vacuum step of a blank, which is the same stack with a layer of HfO₂, less this stack's.", "check_against_measurements": "This method missed its check: for six elements, differences between mean shifts were 0.32 V off, where 0.25 was allowed and predicting no change gives 0.44. That supports a large change's direction, and not its size. The other quantities are unchecked. No measured shift was compared for Ag. Measured with Sc alone, in other stacks: −0.05 V for a whole film of its oxide, with fixed charge taken out (Adachi et al., ECS Transactions 11(4), 157, 2007).", "limits": "There is no silicon channel, gate metal or fixed charge, and the layer was put at the interface by hand. The potentials have no explicit long-range electrostatics. PET-MAD's energies favour large dipoles more than r²SCAN's do, so it probably exaggerates differences between layers. The slab's free faces can set its gap. The melt's height is fixed by an assumed volume for each oxide, which the added thickness mostly repeats.", "note": "This is one small glass. Its step scatters from glass to glass by 0.6 to 1.2 V, depending on the layer, so only the mean of many is a prediction. A state's shares are as the DFT code divides it among the atoms, and another division would give other shares.", "zero_of_the_shifts": "The blank only adds HfO₂ to HfO₂, which should shift nothing, yet its vacuum step lies 0.26 ± 0.05 V from that of the stack with no layer, for an unknown cause. So the zero of these shifts is unsure by about that much, and those from the blank were mostly more negative than the measured ones.", "threshold_shift_of_all_cells_V": {"mean": -0.388, "standard_error": 0.074, "cells": 125, "mean_from_the_stack_with_no_layer": -0.122}, "r2SCAN": {"vacuum_step_hafnia_less_silica_eV": -0.524, "slab_gap_eV": 3.393, "highest_filled_state_shares": {"O": 0.56, "Si": 0.0, "Hf": 0.02, "Sc": 0.03, "Ag": 0.39}, "lowest_empty_state_shares": {"O": 0.57, "Si": 0.25, "Hf": 0.02, "Sc": 0.06, "Ag": 0.11}, "threshold_shift_V": -1.4, "largest_force_left_eV_per_angstrom": 0.103, "dopants": {"Ag": {"effective_coordination_number": 4.07, "oxygen_bond_angstrom": 2.345, "share_of_its_oxygens_on_Si": 0.67, "share_of_its_oxygens_on_Hf": 0.11}, "Sc": {"effective_coordination_number": 4.28, "oxygen_bond_angstrom": 2.015, "share_of_its_oxygens_on_Si": 0.5, "share_of_its_oxygens_on_Hf": 0.5}}, "Si_O_Si_bridges": 42, "oxygens_on_one_Si": 11, "O_O_bonds": 0}, "structure_from_the_learned_potentials": {"cell_angstrom": [10.5, 10.5, 29.0], "elements": "O O O O O Si O Si O O O O Si O Si O Si O Si O O O O Si O Si Si Si O Si O O O Si O Si Si O Si Si O O Si O O Si O Si O O O O O O O Si Si O O O O Si O O O O O O Si O O Si O O O O Hf O Hf Hf Hf Hf O O O O O O O Hf O O O O O O Hf O Hf Hf O O O O O O Hf O O O O Hf O Hf O O O Hf O Hf O O O O Hf O O O O O Hf Hf Hf O O Hf Hf O O Hf O Hf Hf Hf O Sc O Ag O O O Sc O O O Sc Sc O Ag O Sc Sc", "tags": "111010001010100110011111111010010001111111010010001100111010000001000010112111222221212221211121221211112122112121212222221122122212111112112112111111111111111111", "positions_angstrom": [[4.0, 1.997, 10.32], [2.537, 7.483, 9.837], [5.045, 7.454, 10.275], [7.817, 4.798, 8.136], [0.457, 4.493, 12.076], [1.522, 1.25, 6.386], [5.402, 3.393, 7.879], [4.64, 0.647, 6.517], [7.348, 7.923, 14.894], [2.52, 8.545, 5.565], [3.886, 5.0, 9.844], [1.077, 5.396, 6.866], [4.406, 0.602, 9.602], [9.558, 6.74, 8.097], [8.636, 4.002, 6.98], [9.651, 0.963, 9.634], [2.954, 7.707, 12.887], [3.071, 0.876, 6.271], [10.462, 2.067, 8.739], [1.455, 8.14, 12.611], [0.369, 9.376, 14.632], [7.417, 6.817, 9.492], [10.376, 1.928, 11.966], [9.46, 5.12, 11.997], [7.94, 0.757, 11.581], [10.297, 9.271, 16.154], [6.663, 10.225, 11.657], [1.106, 8.886, 6.283], [6.642, 6.362, 12.025], [4.436, 5.568, 5.884], [0.708, 10.421, 5.823], [0.742, 3.024, 9.824], [4.964, 9.688, 5.883], [10.241, 6.297, 6.678], [1.336, 2.779, 5.78], [0.826, 9.599, 13.088], [3.734, 6.53, 10.401], [10.11, 9.876, 11.987], [4.003, 2.555, 11.878], [9.513, 0.74, 11.25], [3.409, 6.444, 12.035], [9.4, 5.448, 10.398], [2.011, 4.146, 6.412], [0.942, 3.168, 14.726], [1.316, 8.785, 7.909], [4.153, 4.334, 8.364], [2.384, 2.922, 12.04], [5.995, 3.208, 6.355], [0.04, 7.7, 5.9], [4.352, 5.691, 7.505], [9.385, 6.287, 13.1], [1.896, 0.239, 13.017], [7.597, 3.036, 6.249], [9.241, 5.176, 6.011], [3.084, 10.125, 9.599], [0.901, 3.11, 11.418], [6.595, 7.318, 10.756], [9.753, 3.099, 7.721], [7.224, 8.778, 11.129], [5.626, 4.54, 5.49], [3.855, 8.33, 7.804], [4.02, 8.399, 6.174], [4.667, 7.1, 5.438], [5.421, 1.825, 5.751], [1.115, 1.322, 7.93], [5.57, 0.056, 10.537], [2.792, 3.655, 7.765], [5.012, 0.698, 8.101], [2.661, 8.774, 8.827], [3.067, 4.83, 5.37], [5.046, 3.733, 12.044], [8.626, 5.834, 9.066], [0.473, 7.2, 18.482], [5.669, 10.493, 15.924], [2.205, 1.931, 23.628], [8.965, 2.513, 16.091], [3.921, 9.222, 19.548], [2.28, 8.068, 19.882], [7.454, 8.329, 23.201], [2.203, 5.742, 22.106], [0.454, 8.33, 23.204], [0.454, 3.078, 23.204], [7.454, 6.856, 21.813], [9.319, 0.314, 19.723], [0.453, 9.58, 21.619], [0.756, 9.748, 17.438], [0.455, 1.607, 21.814], [5.705, 7.184, 23.628], [0.455, 4.33, 21.621], [5.612, 6.727, 18.391], [9.202, 9.623, 23.575], [2.422, 5.271, 19.937], [9.089, 10.353, 16.266], [3.931, 7.758, 17.968], [9.203, 1.931, 23.627], [9.658, 7.806, 16.32], [3.955, 8.328, 23.205], [7.453, 1.606, 21.813], [5.477, 1.359, 18.069], [5.703, 5.742, 22.106], [5.969, 2.711, 16.711], [2.066, 0.11, 19.71], [5.691, 5.472, 20.029], [5.714, 8.169, 19.824], [2.204, 7.182, 23.63], [8.939, 5.546, 19.848], [5.703, 0.493, 22.103], [9.204, 7.182, 23.629], [5.654, 0.222, 19.98], [9.075, 8.292, 19.576], [3.952, 4.328, 21.622], [0.548, 9.037, 19.556], [7.453, 9.579, 21.618], [2.344, 6.399, 18.316], [3.952, 9.578, 21.62], [0.586, 2.094, 17.694], [2.201, 9.624, 23.578], [2.203, 0.493, 22.104], [0.454, 6.856, 21.814], [9.204, 0.494, 22.102], [5.704, 1.933, 23.628], [5.703, 4.374, 23.58], [2.81, 0.9, 15.729], [8.316, 2.937, 18.444], [7.454, 3.078, 23.204], [3.954, 1.606, 21.815], [3.477, 2.401, 18.4], [3.954, 6.855, 21.817], [7.452, 4.329, 21.62], [2.201, 4.373, 23.581], [7.383, 4.204, 19.611], [9.204, 5.743, 22.105], [7.374, 9.417, 19.528], [9.268, 5.246, 16.563], [7.284, 0.274, 17.999], [2.274, 0.949, 17.683], [4.019, 4.011, 19.49], [9.203, 4.372, 23.577], [1.616, 5.165, 17.01], [7.528, 3.832, 16.441], [5.704, 9.624, 23.577], [9.231, 1.275, 17.864], [9.071, 6.708, 18.178], [3.954, 3.078, 23.205], [4.14, 1.636, 13.22], [6.553, 4.639, 12.872], [7.246, 7.982, 17.796], [8.448, 8.56, 13.114], [4.035, 10.411, 17.952], [8.327, 3.981, 12.265], [7.154, 4.914, 14.793], [7.222, 9.384, 16.185], [5.779, 2.899, 19.499], [3.829, 8.466, 13.901], [7.111, 5.339, 17.881], [0.366, 3.822, 16.448], [2.21, 1.878, 14.122], [4.215, 5.257, 17.972], [9.169, 2.701, 13.948], [6.104, 10.173, 13.128], [8.609, 6.448, 14.947], [4.559, 10.426, 14.372]]}, "structure_after_r2SCAN": {"cell_angstrom": [10.5, 10.5, 29.0], "elements": "O O O O O Si O Si O O O O Si O Si O Si O Si O O O O Si O Si Si Si O Si O O O Si O Si Si O Si Si O O Si O O Si O Si O O O O O O O Si Si O O O O Si O O O O O O Si O O Si O O O O Hf O Hf Hf Hf Hf O O O O O O O Hf O O O O O O Hf O Hf Hf O O O O O O Hf O O O O Hf O Hf O O O Hf O Hf O O O O Hf O O O O O Hf Hf Hf O O Hf Hf O O Hf O Hf Hf Hf O Sc O Ag O O O Sc O O O Sc Sc O Ag O Sc Sc", "tags": "111010001010100110011111111010010001111111010010001100111010000001000010112111222221212221211121221211112122112121212222221122122212111112112112111111111111111111", "positions_angstrom": [[4.016, 1.939, 10.355], [2.534, 7.472, 9.823], [5.027, 7.413, 10.291], [7.817, 4.798, 8.136], [0.396, 4.383, 12.104], [1.522, 1.25, 6.386], [5.402, 3.393, 7.879], [4.64, 0.647, 6.517], [7.165, 7.574, 14.863], [2.52, 8.545, 5.565], [3.889, 4.974, 9.84], [1.077, 5.396, 6.866], [4.419, 0.565, 9.607], [9.558, 6.74, 8.097], [8.636, 4.002, 6.98], [9.618, 0.947, 9.597], [2.843, 7.555, 12.891], [3.071, 0.876, 6.271], [10.462, 2.067, 8.739], [1.346, 7.954, 12.573], [0.171, 9.127, 14.55], [7.423, 6.825, 9.481], [10.344, 1.795, 11.944], [9.396, 4.987, 11.968], [7.904, 0.67, 11.583], [10.135, 8.907, 16.081], [6.625, 10.136, 11.678], [1.106, 8.886, 6.283], [6.619, 6.219, 11.965], [4.436, 5.568, 5.884], [0.708, 10.421, 5.823], [0.732, 2.99, 9.843], [4.964, 9.688, 5.883], [10.241, 6.297, 6.678], [1.336, 2.779, 5.78], [0.703, 9.41, 13.04], [3.71, 6.498, 10.398], [10.041, 9.741, 11.902], [3.929, 2.439, 11.926], [9.47, 0.636, 11.205], [3.35, 6.344, 12.007], [9.386, 5.388, 10.384], [2.011, 4.146, 6.412], [0.718, 2.838, 14.685], [1.316, 8.785, 7.909], [4.153, 4.334, 8.364], [2.314, 2.785, 12.066], [5.995, 3.208, 6.355], [0.04, 7.7, 5.9], [4.352, 5.691, 7.505], [9.267, 6.114, 13.101], [1.811, 0.015, 13.023], [7.597, 3.036, 6.249], [9.241, 5.176, 6.011], [3.075, 10.121, 9.593], [0.843, 3.005, 11.447], [6.576, 7.247, 10.759], [9.753, 3.099, 7.721], [7.205, 8.686, 11.194], [5.626, 4.54, 5.49], [3.855, 8.33, 7.804], [4.02, 8.399, 6.174], [4.667, 7.1, 5.438], [5.421, 1.825, 5.751], [1.115, 1.322, 7.93], [5.576, -0.045, 10.507], [2.792, 3.655, 7.765], [5.012, 0.698, 8.101], [2.661, 8.774, 8.827], [3.067, 4.83, 5.37], [4.911, 3.657, 12.131], [8.626, 5.834, 9.066], [0.281, 6.774, 18.422], [5.491, 10.16, 15.943], [2.002, 1.437, 23.565], [8.765, 2.109, 16.018], [3.723, 8.779, 19.476], [2.087, 7.619, 19.82], [7.252, 7.835, 23.138], [2.0, 5.249, 22.042], [0.252, 7.836, 23.14], [0.252, 2.585, 23.14], [7.252, 6.362, 21.75], [9.141, -0.127, 19.659], [0.251, 9.087, 21.556], [0.617, 9.334, 17.347], [0.252, 1.114, 21.75], [5.503, 6.69, 23.564], [0.252, 3.836, 21.557], [5.411, 6.286, 18.326], [9.0, 9.129, 23.511], [2.216, 4.803, 19.864], [8.905, 9.953, 16.239], [3.736, 7.321, 17.896], [9.001, 1.437, 23.564], [9.536, 7.429, 16.241], [3.752, 7.835, 23.141], [7.251, 1.112, 21.75], [5.274, 0.917, 17.961], [5.501, 5.248, 22.042], [5.788, 2.313, 16.635], [1.872, -0.339, 19.653], [5.488, 5.018, 19.963], [5.517, 7.707, 19.758], [2.001, 6.688, 23.566], [8.734, 5.106, 19.782], [5.5, -0.001, 22.039], [9.001, 6.688, 23.565], [5.437, -0.247, 19.902], [8.882, 7.864, 19.524], [3.749, 3.835, 21.559], [0.358, 8.598, 19.497], [7.251, 9.086, 21.554], [2.156, 5.959, 18.267], [3.75, 9.085, 21.557], [0.392, 1.682, 17.646], [1.999, 9.13, 23.514], [2.001, -0.0, 22.04], [0.252, 6.363, 21.751], [9.002, 0.0, 22.039], [5.501, 1.439, 23.565], [5.501, 3.88, 23.516], [2.7, 0.636, 15.686], [8.164, 2.544, 18.378], [7.251, 2.584, 23.14], [3.752, 1.113, 21.751], [3.279, 1.966, 18.352], [3.751, 6.361, 21.754], [7.249, 3.836, 21.557], [1.998, 3.88, 23.517], [7.171, 3.763, 19.544], [9.002, 5.249, 22.041], [7.165, 8.968, 19.468], [9.079, 4.859, 16.532], [7.099, -0.138, 17.967], [2.084, 0.533, 17.626], [3.834, 3.564, 19.435], [9.001, 3.878, 23.513], [1.437, 4.776, 16.912], [7.337, 3.437, 16.363], [5.502, 9.13, 23.513], [9.04, 0.869, 17.829], [8.886, 6.28, 18.158], [3.752, 2.584, 23.141], [4.046, 1.467, 13.219], [6.51, 4.489, 12.812], [7.065, 7.56, 17.736], [8.346, 8.367, 13.185], [3.815, 9.97, 17.876], [8.28, 3.819, 12.161], [7.02, 4.603, 14.739], [7.036, 9.011, 16.164], [5.6, 2.448, 19.397], [3.696, 8.295, 13.933], [6.898, 4.904, 17.816], [0.156, 3.43, 16.436], [2.097, 1.669, 14.118], [4.02, 4.809, 17.919], [8.944, 2.419, 13.874], [6.024, 10.071, 13.132], [8.47, 6.131, 14.94], [4.423, 10.239, 14.366]]}, "run_times": ["melt and quench of 2 cells with the learned potential PET-MAD, 64 runs (162 atoms): 1,986 to 4,595 s each on 4 vCPUs (AMD EPYC, Intel Xeon).", "r²SCAN relaxation, 125 runs (162 atoms): 136 to 668 s each on 16 vCPUs (AMD EPYC, Intel Xeon).", "HSE06 single point, 4 runs (162 atoms): 524 to 683 s each on 16 vCPUs (AMD EPYC)."]}